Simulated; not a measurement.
{"material": "amorphous SiO₂/largely crystalline HfO₂ with an oxide layer of 75% Po and 25% Ra", "family": "dipole layers between amorphous silica and largely crystalline hafnia", "design": {"dopant": "Ra", "codopant": "Po", "share": 75}, "added_cations_1e14_per_cm2": {"Po": 5.44, "Ra": 1.81}, "method": "Learned potentials made this structure. NEP89 quenched the two films, and PET-MAD relaxed them, and then, with every mass set to 25 u, melted the middle of the stack at 5000 K, held it at 3200 K for 4.5 ps, cooled it to 1400 K in 9 ps and then to 100 K, and relaxed it. r²SCAN at 500 eV (PAW, Γ point, dipole correction) then relaxed it for up to 12 steps, towards 0.12 eV/Å. Atoms tagged 0 stayed where the potentials put them, and those tagged 2 moved as one body. The undoped stacks' and crystalline oxides' values were calculated beforehand in the DFT code, with the same PAW files. A threshold shift is the vacuum step of a blank, which is the same stack with a layer of HfO₂, less this stack's.", "check_against_measurements": "This method missed its check: for six elements, differences between mean shifts were 0.32 V off, where 0.25 was allowed and predicting no change gives 0.44. That supports a large change's direction, and not its size. The other quantities are unchecked. No measured shift was compared for Po. No measured shift was compared for Ra.", "limits": "There is no silicon channel, gate metal or fixed charge, and the layer was put at the interface by hand. The potentials have no explicit long-range electrostatics. PET-MAD's energies favour large dipoles more than r²SCAN's do, so it probably exaggerates differences between layers. The slab's free faces can set its gap. The melt's height is fixed by an assumed volume for each oxide, which the added thickness mostly repeats.", "note": "This is one small glass. Its step scatters from glass to glass by 0.6 to 1.2 V, depending on the layer, so only the mean of many is a prediction. A state's shares are as the DFT code divides it among the atoms, and another division would give other shares.", "zero_of_the_shifts": "The blank only adds HfO₂ to HfO₂, which should shift nothing, yet its vacuum step lies 0.26 ± 0.05 V from that of the stack with no layer, for an unknown cause. So the zero of these shifts is unsure by about that much, and those from the blank were mostly more negative than the measured ones.", "threshold_shift_of_all_cells_V": {"mean": -1.266, "standard_error": 0.074, "cells": 126, "mean_from_the_stack_with_no_layer": -0.997}, "r2SCAN": {"vacuum_step_hafnia_less_silica_eV": -0.612, "slab_gap_eV": 2.18, "highest_filled_state_shares": {"Si": 0.0, "O": 0.95, "Hf": 0.04, "Po": 0.0, "Ra": 0.0}, "lowest_empty_state_shares": {"Si": 0.03, "O": 0.48, "Hf": 0.0, "Po": 0.49, "Ra": 0.0}, "threshold_shift_V": -0.988, "largest_force_left_eV_per_angstrom": 0.123, "dopants": {"Po": {"effective_coordination_number": 3.62, "oxygen_bond_angstrom": 2.078, "share_of_its_oxygens_on_Si": 0.43, "share_of_its_oxygens_on_Hf": 0.48}, "Ra": {"effective_coordination_number": 8.06, "oxygen_bond_angstrom": 2.941, "share_of_its_oxygens_on_Si": 0.18, "share_of_its_oxygens_on_Hf": 0.88}}, "Si_O_Si_bridges": 42, "oxygens_on_one_Si": 12, "O_O_bonds": 0}, "structure_from_the_learned_potentials": {"cell_angstrom": [10.5, 10.5, 30.0], "elements": "Si Si Si Si O Si O O O O O O O O Si O Si O O O O Si Si O Si O Si Si O Si O Si O O Si O O Si Si O Si O O O Si O Si O O O O O O O O Si O O O Si O O O O O O Si O O O Si O O O O Hf Hf Hf O O Hf O Hf O Hf O O Hf O O Hf Hf O O Hf Hf O O Hf Hf O O O O Hf O O Hf O Hf O O Hf O O O O O O O Hf O O O O Hf Hf O O O O O Hf Hf O O O O O O O O Hf Hf Po O Po O O Po Po O O Ra O O O O Po O O Ra Po O O O", "tags": "1011010101001010100110011001000000101001000111001101111100101101010111101222222221111221111221211111112211122121212122121112112122111222121222221111111111111111111111", "positions_angstrom": [[7.351, 4.218, 15.457], [0.029, 0.477, 6.399], [5.55, 0.029, 14.279], [2.154, 2.125, 10.21], [0.359, 4.674, 5.76], [10.119, 3.663, 10.943], [9.82, 3.483, 7.782], [6.369, 5.391, 15.948], [0.684, 6.24, 7.97], [4.589, 10.044, 10.638], [0.181, 1.954, 5.748], [3.672, 9.9, 8.051], [4.32, 5.32, 21.052], [10.15, 7.222, 5.771], [4.613, 3.74, 9.689], [7.643, 7.976, 5.849], [10.344, 6.042, 9.295], [6.54, 6.491, 7.647], [8.519, 3.264, 5.479], [2.744, 1.126, 11.345], [2.664, 8.32, 10.069], [5.299, 6.483, 8.659], [2.772, 0.63, 7.45], [0.536, 3.879, 15.939], [3.781, 0.094, 12.012], [7.267, 3.893, 7.701], [9.726, 9.904, 8.92], [10.268, 8.356, 13.207], [4.418, 3.445, 8.15], [9.18, 8.419, 6.276], [9.658, 9.838, 5.6], [4.358, 3.107, 6.58], [4.987, 6.878, 5.568], [2.139, 1.494, 8.678], [8.849, 5.413, 13.216], [1.559, 10.446, 6.608], [8.677, 4.918, 14.765], [0.732, 6.16, 6.34], [6.57, 6.749, 6.059], [5.157, 7.971, 9.285], [3.713, 6.039, 6.231], [9.44, 8.628, 7.895], [3.912, 6.239, 7.835], [5.649, 2.82, 10.516], [3.974, 9.064, 9.43], [0.823, 8.624, 12.031], [8.556, 4.02, 8.656], [9.779, 0.637, 7.844], [2.856, 4.862, 16.354], [0.017, 7.385, 10.114], [2.232, 6.563, 5.838], [8.575, 10.16, 10.013], [5.22, 5.296, 9.815], [6.386, 0.804, 8.373], [8.712, 3.268, 10.115], [1.105, 8.514, 10.477], [7.074, 5.351, 5.408], [8.817, 5.601, 8.979], [7.134, 0.233, 14.22], [9.993, 3.36, 6.171], [0.429, 4.855, 10.219], [0.66, 2.433, 10.822], [3.708, 4.437, 5.883], [0.655, 9.822, 9.652], [3.584, 1.677, 6.491], [9.671, 4.212, 12.414], [7.146, 3.866, 6.077], [3.099, 3.476, 10.293], [5.261, 8.919, 14.325], [7.35, 5.605, 12.58], [8.685, 10.427, 14.524], [5.812, 2.971, 5.846], [4.992, 2.494, 20.138], [0.728, 6.511, 24.539], [7.732, 6.511, 24.532], [4.231, 10.392, 23.061], [5.981, 2.557, 24.162], [7.731, 10.394, 23.063], [5.981, 4.027, 22.769], [9.483, 6.556, 22.576], [9.48, 2.556, 24.168], [4.354, 7.286, 16.334], [6.065, 6.082, 20.221], [8.138, 2.634, 19.831], [0.347, 8.908, 16.468], [5.982, 6.555, 22.576], [9.482, 4.027, 22.778], [4.751, 5.192, 17.114], [4.162, 5.003, 13.807], [1.672, 7.238, 16.289], [2.968, 7.79, 17.842], [7.732, 5.142, 23.059], [7.727, 3.704, 24.589], [2.79, 7.941, 20.133], [0.731, 5.144, 23.064], [2.519, 5.94, 20.347], [2.894, 2.096, 14.911], [9.745, 7.322, 17.162], [2.944, 2.545, 20.468], [0.448, 5.715, 17.117], [1.26, 9.063, 18.314], [7.793, 0.011, 20.934], [2.478, 1.308, 22.579], [2.48, 9.28, 22.778], [9.517, 4.159, 20.253], [0.595, 10.26, 20.879], [2.735, 9.476, 15.896], [0.729, 10.394, 23.065], [5.983, 1.304, 22.579], [6.462, 2.838, 18.304], [2.477, 6.558, 22.581], [7.692, 3.168, 16.656], [4.231, 5.143, 23.06], [4.248, 6.388, 18.709], [4.233, 6.509, 24.534], [7.843, 5.272, 20.92], [9.48, 9.279, 22.773], [4.232, 3.702, 24.587], [4.156, 10.437, 20.944], [5.982, 9.276, 22.772], [5.905, 0.735, 20.457], [0.98, 0.601, 16.426], [0.615, 5.364, 20.983], [0.73, 1.262, 24.539], [9.629, 6.833, 13.129], [9.502, 1.072, 20.271], [2.481, 2.556, 24.165], [3.082, 9.484, 12.887], [7.729, 8.953, 24.589], [0.728, 8.954, 24.59], [9.158, 9.552, 13.226], [6.349, 0.808, 18.542], [2.381, 9.862, 19.883], [2.48, 7.806, 24.166], [4.232, 8.951, 24.588], [0.731, 3.704, 24.592], [9.489, 0.523, 18.369], [7.731, 1.261, 24.538], [6.874, 7.725, 19.615], [4.23, 1.26, 24.534], [2.481, 4.029, 22.776], [9.48, 1.307, 22.582], [5.981, 7.805, 24.162], [9.48, 7.805, 24.162], [3.271, 0.883, 16.726], [6.611, 3.339, 14.252], [5.703, 4.307, 12.717], [5.092, 0.594, 15.722], [6.264, 4.824, 18.672], [2.25, 3.952, 14.679], [6.797, 0.809, 10.21], [9.383, 1.391, 14.812], [1.54, 6.348, 18.608], [9.524, 7.794, 20.103], [0.669, 8.533, 14.501], [3.837, 9.622, 18.253], [4.839, 3.157, 17.237], [2.594, 4.091, 19.5], [9.986, 1.93, 16.747], [8.935, 9.572, 15.873], [0.28, 2.606, 20.466], [6.643, 8.866, 17.291], [3.341, 8.07, 14.519], [4.95, 0.779, 12.937], [2.436, 1.272, 19.14], [9.755, 4.788, 18.447]]}, "structure_after_r2SCAN": {"cell_angstrom": [10.5, 10.5, 30.0], "elements": "Si Si Si Si O Si O O O O O O O O Si O Si O O O O Si Si O Si O Si Si O Si O Si O O Si O O Si Si O Si O O O Si O Si O O O O O O O O Si O O O Si O O O O O O Si O O O Si O O O O Hf Hf Hf O O Hf O Hf O Hf O O Hf O O Hf Hf O O Hf Hf O O Hf Hf O O O O Hf O O Hf O Hf O O Hf O O O O O O O Hf O O O O Hf Hf O O O O O Hf Hf O O O O O O O O Hf Hf Po O Po O O Po Po O O Ra O O O O Po O O Ra Po O O O", "tags": "1011010101001010100110011001000000101001000111001101111100101101010111101222222221111221111221211111112211122121212122121112112122111222121222221111111111111111111111", "positions_angstrom": [[7.773, 4.181, 15.571], [0.029, 0.477, 6.399], [5.915, 0.035, 14.219], [2.224, 2.089, 10.236], [0.359, 4.674, 5.76], [10.194, 3.64, 10.928], [9.82, 3.483, 7.782], [6.795, 5.354, 16.071], [0.684, 6.24, 7.97], [4.673, 10.057, 10.579], [0.181, 1.954, 5.748], [3.672, 9.9, 8.051], [4.818, 5.306, 21.077], [10.15, 7.222, 5.771], [4.636, 3.748, 9.686], [7.643, 7.976, 5.849], [10.35, 6.04, 9.297], [6.54, 6.491, 7.647], [8.519, 3.264, 5.479], [2.869, 1.1, 11.365], [2.701, 8.306, 9.99], [5.299, 6.483, 8.659], [2.772, 0.63, 7.45], [1.03, 4.091, 15.955], [3.953, 0.08, 12.028], [7.267, 3.893, 7.701], [9.726, 9.904, 8.92], [10.543, 8.355, 13.243], [4.418, 3.445, 8.15], [9.18, 8.419, 6.276], [9.658, 9.838, 5.6], [4.358, 3.107, 6.58], [4.987, 6.878, 5.568], [2.139, 1.494, 8.678], [9.095, 5.432, 13.257], [1.559, 10.446, 6.608], [9.041, 4.92, 14.807], [0.732, 6.16, 6.34], [6.57, 6.749, 6.059], [5.194, 7.978, 9.265], [3.713, 6.039, 6.231], [9.44, 8.628, 7.895], [3.912, 6.239, 7.835], [5.691, 2.786, 10.431], [4.012, 9.066, 9.413], [1.054, 8.584, 12.019], [8.556, 4.02, 8.656], [9.779, 0.637, 7.844], [3.548, 4.889, 16.164], [0.042, 7.373, 10.132], [2.232, 6.563, 5.838], [8.559, 10.144, 9.996], [5.25, 5.295, 9.804], [6.462, 0.817, 8.283], [8.755, 3.27, 10.122], [1.158, 8.497, 10.451], [7.074, 5.351, 5.408], [8.817, 5.601, 8.979], [7.496, 0.305, 14.133], [9.993, 3.36, 6.171], [0.465, 4.826, 10.159], [0.723, 2.398, 10.828], [3.708, 4.437, 5.883], [0.655, 9.806, 9.654], [3.584, 1.677, 6.491], [9.826, 4.207, 12.406], [7.146, 3.866, 6.077], [3.143, 3.454, 10.311], [5.668, 8.92, 14.228], [7.563, 5.587, 12.692], [9.051, 10.537, 14.517], [5.812, 2.971, 5.846], [5.53, 2.414, 20.193], [1.259, 6.501, 24.563], [8.262, 6.501, 24.556], [4.762, 10.382, 23.085], [6.511, 2.547, 24.186], [8.262, 10.384, 23.087], [6.511, 4.017, 22.793], [10.014, 6.546, 22.6], [10.011, 2.546, 24.192], [4.812, 7.362, 16.344], [6.576, 6.094, 20.299], [8.656, 2.664, 19.918], [0.793, 9.004, 16.459], [6.513, 6.545, 22.6], [10.012, 4.018, 22.802], [5.218, 5.085, 17.26], [4.616, 4.938, 13.474], [2.119, 7.263, 16.302], [3.425, 7.795, 17.851], [8.262, 5.132, 23.083], [8.258, 3.694, 24.613], [3.291, 7.965, 20.109], [1.262, 5.134, 23.088], [3.032, 5.966, 20.353], [3.256, 2.178, 14.962], [10.148, 7.473, 17.228], [3.49, 2.584, 20.486], [0.796, 5.84, 17.177], [1.757, 9.121, 18.304], [8.354, -0.008, 20.961], [3.008, 1.298, 22.603], [3.01, 9.27, 22.802], [10.038, 4.2, 20.309], [1.096, 10.274, 20.883], [3.106, 9.523, 15.809], [1.26, 10.384, 23.089], [6.513, 1.294, 22.603], [6.976, 2.786, 18.444], [3.008, 6.549, 22.605], [8.213, 3.168, 16.774], [4.762, 5.133, 23.084], [4.697, 6.393, 18.735], [4.763, 6.499, 24.558], [8.372, 5.314, 20.949], [10.01, 9.269, 22.797], [4.762, 3.692, 24.611], [4.664, 10.364, 20.956], [6.512, 9.267, 22.796], [6.431, 0.623, 20.498], [1.386, 0.632, 16.427], [1.156, 5.36, 20.996], [1.261, 1.252, 24.563], [9.842, 6.859, 13.123], [10.026, 1.117, 20.308], [3.011, 2.546, 24.189], [3.367, 9.406, 12.882], [8.26, 8.943, 24.613], [1.258, 8.944, 24.614], [9.518, 9.619, 13.245], [6.878, 0.754, 18.6], [2.862, 9.881, 19.907], [3.01, 7.797, 24.19], [4.762, 8.941, 24.612], [1.262, 3.694, 24.616], [9.966, 0.712, 18.338], [8.262, 1.252, 24.562], [7.277, 7.749, 19.649], [4.761, 1.25, 24.558], [3.012, 4.019, 22.8], [10.011, 1.298, 22.606], [6.512, 7.795, 24.186], [10.01, 7.796, 24.186], [3.736, 0.85, 16.781], [6.998, 3.269, 14.438], [6.196, 4.047, 12.755], [5.475, 0.571, 15.673], [6.725, 4.767, 18.794], [2.668, 4.008, 14.653], [6.818, 0.822, 10.117], [9.744, 1.498, 14.805], [2.003, 6.353, 18.616], [9.958, 7.863, 20.169], [0.96, 8.434, 14.528], [4.304, 9.68, 18.176], [5.338, 3.061, 17.351], [3.18, 4.104, 19.463], [10.432, 1.987, 16.732], [9.352, 9.71, 15.874], [0.806, 2.632, 20.496], [7.093, 8.778, 17.2], [3.797, 8.048, 14.593], [5.21, 0.757, 12.88], [2.979, 1.297, 19.152], [10.198, 4.818, 18.486]]}, "run_times": ["melt and quench of 2 cells with the learned potential PET-MAD, 64 runs (166 atoms): 2,063 to 6,003 s each on 4 vCPUs (AMD EPYC, Intel Xeon).", "r²SCAN relaxation, 128 runs (166 atoms): 557 to 3,109 s each on 16 vCPUs (AMD EPYC, Intel Xeon).", "HSE06 single point, 4 runs (166 atoms): 847 to 1,569 s each on 16 vCPUs (AMD EPYC, Intel Xeon)."]}